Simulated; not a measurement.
{"formula": "Pd3Se", "space_group": "Cmcm", "property": "surface energy and work function", "of": {"face": "(1 1 2)", "termination": "Pd, with Se at 0.53 Å beneath it as cut"}, "method": {"name": "r²SCAN on a slab", "program": "dft", "known_error": "In our r²SCAN tests, work functions were 0.2 eV too low on average and up to 0.7 (37 faces of 16 crystals), and five elements' mean surface energies within 21% of measurement; compounds' are untested."}, "notes": ["The surface stress is rough: in our test on one face of a metal, it went from 0.8 to 1.9 N/m with the mesh and the thickness.", "The cut breaks 19.2 Pd–Pd (2.82 to 2.96 Å) and 7.7 Pd–Se (2.41 to 2.48 Å) bonds per nm², for the two new faces together.", "The slab is bare and stoichiometric. A learned potential (PET-OMat) chose its cut and starting positions, from which r²SCAN relaxed it. A reconstruction may have been missed, and no other thickness was tried."], "caution": "Some of these results are doubtful; see the notes after them.", "structure": {"cell": {"a": 7.689, "b": 5.586, "c": 6.205}, "sites": [["Pd", "4a", 0, 0, 0], ["Pd", "8g", 0.1978, 0.3225, 0.25], ["Se", "4c", 0, 0.6691, 0.25]], "relaxed_in": "r²SCAN", "starting_structure": "a calculated one from the Alexandria database", "slab": {"atoms": 32, "thickness_A": 10.2, "surface_cell": {"a": 4.75, "b": 11.11, "gamma": 99.4}}}, "values": {"surface_energy_J_per_m2": 0.84, "work_function_eV": 5.09, "tensile_surface_stress_averaged_over_directions_N_per_m": 1.8, "outer_atoms_move_out_from_slab_middle_A": {"Pd": -1.62}}, "ground_state": {"method": "r²SCAN", "program": "dft", "energy_above_hull_meV_per_atom": 20, "magnetic_order": "none"}, "notes_on_the_results": {"notes": ["Relaxing forms new Pd–Se bonds of 2.46 Å in place of severed ones.", "It moves Pd atoms by up to 1.8 Å, so the values are of a face that has rearranged, and may no longer end as it was cut."]}, "run_times": {"this_property": ["The learned potential PET-OMat, first guess at the structure, which DFT may not use (8 atoms): 11 s on 4 vCPUs (AMD EPYC).", "The learned potential PET-OMat, screening and relaxations of candidate slabs, 3 runs (at most 112 atoms): from 72 s (1 face) to 8.2 min (15 faces) on 16 vCPUs (AMD EPYC), summing to 11 min.", "r²SCAN relaxation in a fixed cell, 4 runs (cell with vacuum): from 32 s (24 atoms, 48 k-points, 4 steps) to 2.1 min (48 atoms, 32 k-points, 5 steps) on 16 vCPUs (AMD EPYC), summing to 5.8 min.", "r²SCAN single point, 8 runs: from 14 s (8 atoms, 1,584 k-points) to 1.9 min (48 atoms, 72 k-points, cell with vacuum) on 16 vCPUs (AMD EPYC), summing to 6.8 min.", "Together these used 6.3 vCPU-hours.", "These runs were for 4 cuts of its faces together."]}}